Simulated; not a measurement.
{"formula": "Zr3Pd3Sb4", "space_group": "I-43d", "property": "lattice thermal conductivity", "of": {"temperature_K": 300}, "method": {"name": "the phonons' Boltzmann equation with three-phonon, four-phonon and isotope scattering, and wave-like tunnelling between branches, on forces from r²SCAN", "program": "The DFT code, phono3py 4.13 and FourPhonon 1.3, with our own scripts for the force constants", "known_error": "In our test of r²SCAN near 300 K on 44 crystals that are bonded in three dimensions, it lay typically 13% above single crystals' measured values and 50% above polycrystals', and one in ten was off by a factor of 2."}, "notes": ["The crystal is taken as perfectly ordered, and any mixing of its elements on one kind of site, as in a solid solution, would usually lower the conductivity, and greatly if their masses differ widely.", "The conductivity is a mean over directions, for the perfect lattice as it is at 0 K, whether or not that survives to this temperature.", "The force constants were fitted to the forces in 50 randomly displaced supercells, with Born charges found by perturbation theory with r²SCAN.", "The strongest bonds set the cubic forces' share, which says little of a loosely held atom.", "The carriers' medians are weighted by the heat that each mode carries, and that of the free path needn't be the product of the other two. These medians follow whichever modes still carry the heat, so more scattering can raise them.", "Branches are counted from the lowest at each wavevector.", "The phonons' mesh has 343 wavevectors, and a listed mode's share of the heat is that of all its equivalent wavevectors together. The modes nearest Γ also stand for the longer waves that the mesh misses, so their shares, and those of the lowest frequencies, depend on the mesh.", "Tunnelling between branches is in the conductivity, and is left out of the shares of the heat and of the medians.", "Wavevectors q are in the reciprocal axes of the conventional cell.", "The values leave out spin–orbit coupling."], "caution": "The crystal's structure or ground state is in some doubt; see the notes after the results.", "values": {"conductivity_W_per_m_K": 2.1, "isotopically_pure_conductivity_W_per_m_K": 2.1, "conductivity_in_100_nm_grains_W_per_m_K": 1.5, "frequency_below_which_heat_is_carried_in_100_nm_grains_cm-1": {"50%": 49, "90%": 139}, "percent_of_heat_by_the_lowest_three_branches_in_100_nm_grains": 63, "lattice_thermal_diffusivity_mm2_per_s": 1.1, "isochoric_heat_capacity_MJ_per_m3_K": 1.91, "heat_carriers": {"median_free_path_nm": 32, "median_speed_km_per_s": 2.2, "median_lifetime_ps": 14, "percent_of_heat_capacity_that_carries_half_the_heat": 0.57}, "frequency_below_which_heat_is_carried_cm-1": {"50%": 37, "90%": 117}, "percent_of_heat_by_frequency_cm-1": {"0 to 20": 19, "20 to 40": 32, "40 to 60": 21, "60 to 80": 10, "80 to 100": 6, "100 to 120": 3, "120 to 140": 3, "140 to 160": 4, "over 160": 3}, "percent_of_heat_by_branch": {"1": 25, "2": 21, "3": 27, "4": 1, "5": 1, "6": 4, "7 to 60": 21}, "modes_that_carry_the_most_heat": [{"branch": 3, "at": "q = (1/7, 1/7, 0)", "equivalent_wavevectors": 12, "frequency_cm-1": 33, "speed_km_per_s": 4.5, "lifetime_ps": 23, "percent_of_heat": 15.1}, {"branch": 1, "at": "q = (1/7, 1/7, 0)", "equivalent_wavevectors": 12, "frequency_cm-1": 17, "speed_km_per_s": 2.3, "lifetime_ps": 65, "percent_of_heat": 11.7}, {"branch": 2, "at": "q = (1/7, 1/7, 0)", "equivalent_wavevectors": 12, "frequency_cm-1": 18, "speed_km_per_s": 2.4, "lifetime_ps": 36, "percent_of_heat": 7.0}, {"branch": 3, "at": "q = (2/7, 1/7, 1/7)", "equivalent_wavevectors": 24, "frequency_cm-1": 55, "speed_km_per_s": 3.8, "lifetime_ps": 8.3, "percent_of_heat": 5.9}, {"branch": 2, "at": "q = (2/7, 1/7, 1/7)", "equivalent_wavevectors": 24, "frequency_cm-1": 29, "speed_km_per_s": 2.2, "lifetime_ps": 21, "percent_of_heat": 5.0}, {"branch": 3, "at": "q = (2/7, 0, 0)", "equivalent_wavevectors": 6, "frequency_cm-1": 46, "speed_km_per_s": 4.3, "lifetime_ps": 16, "percent_of_heat": 4.1}, {"branch": 1, "at": "q = (2/7, 1/7, 1/7)", "equivalent_wavevectors": 24, "frequency_cm-1": 29, "speed_km_per_s": 2.1, "lifetime_ps": 15, "percent_of_heat": 3.4}, {"branch": 2, "at": "q = (3/7, 2/7, 1/7)", "equivalent_wavevectors": 48, "frequency_cm-1": 43, "speed_km_per_s": 1.9, "lifetime_ps": 7.5, "percent_of_heat": 2.2}], "heat_capacity_weighted_anharmonic_linewidth_percent_of_frequency": 1.1, "cubic_forces_at_classical_thermal_displacements_percent_of_harmonic": 18, "four_phonon_percent_of_heat_carrying_phonons_scattering": 5, "tunnelling_percent_of_conductivity": 10}, "structure": {"cell": {"a": 9.419}, "sites": [["Zr", "12a", 0.375, 0, 0.25], ["Pd", "12b", 0.875, 0, 0.25], ["Sb", "16c", 0.089, 0.089, 0.089]], "relaxed_in": "r²SCAN", "starting_structure": "a calculated one from the Alexandria database"}, "ground_state": {"method": "r²SCAN", "program": "dft", "energy_above_hull_meV_per_atom": 58, "magnetic_order": "none"}, "notes_on_the_results": {"notes": ["The conductivity would be 5% higher without four-phonon scattering, and unchanged in the relaxation-time approximation.", "Our own correction for the longest sound waves, which phono3py's mesh samples poorly, gives 16% of the conductivity.", "The grains' walls are taken to scatter every phonon. The conductivity in grains includes 0.20 W/(m K) of tunnelling, which was calculated again with the walls' scattering added to the modes' widths.", "Tunnelling isn't calculated again for the mean values without four-phonon scattering and with one isotope of each element, but is held at 0.20 W/(m K).", "By the fitted force constants, the lowest optical mode at Γ is 73 cm⁻¹, with 53% of its kinetic energy on Pd and 41% on Sb; and the lowest mode of the waves that double the cell, at N, is 52 cm⁻¹, moving the atoms mostly across the wavevector, with 40% of its kinetic energy on Sb, 38% on Pd and 21% on Zr. A mode can be low because its atoms are heavy, so these shares needn't show which atom is held most loosely.", "A separate calculation of its harmonic spectrum, by frozen waves, found no imaginary mode at its own wavevectors.", "The remaining notes are on the crystal's structure and ground state.", "Without spin–orbit coupling, a narrow gap in r²SCAN of a compound of Sb, Te, Hg or Tl can be too wide as well as too narrow."]}, "run_times": {"this_property": ["Drawing of randomly displaced supercells: 2 s on 4 vCPUs (AMD EPYC).", "r²SCAN single point, 54 runs: from 7 s (60 atoms, 4 k-points) to 2.4 min (100 atoms, 12 k-points) on 16 vCPUs, summing to 29 min.", "r²SCAN DFPT permittivity and Born charges with their ground state (20 atoms, 4×4×4 k-mesh, further k-points of its own for the field's response): 36 s on 16 vCPUs (AMD EPYC).", "phono3py and FourPhonon, phonon Boltzmann transport with three-phonon scattering and randomly sampled four-phonon processes, after a fit of force constants to given forces (20 atoms, 343 three-phonon q-points): 1.7 min on 16 vCPUs (Intel Xeon).", "Together these used 8.4 vCPU-hours."]}}